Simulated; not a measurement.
{"formula": "BaZnBe2(BO3)2F2", "space_group": "P-3", "property": "elastic stiffness", "method": {"name": "r²SCAN, from the stresses under strains of about 1% with the atoms relaxed, at 0 K", "program": "dft", "known_error": "In our tests of r²SCAN on semiconductors and insulators without moments, the bulk modulus was typically 6% from the measured one (167 crystals), and the shear modulus 4%, mostly too high (57)."}, "notes": ["The constants are the independent ones, in Voigt's notation, with x along a and y in the plane of a and b.", "The first three moduli are a polycrystal's, as Hill's means of Reuss's and Voigt's bounds, and they give the sound speeds and the Debye temperature. The hydrostatic bulk modulus is a single crystal's, in the limit of zero pressure. The minimum conductivity is Cahill's estimate of what vibrations alone would carry in the same solid fully disordered, at high temperature, and isn't the crystal's.", "An elastically stable crystal can still have unstable vibrations.", "The remaining notes are on the crystal's structure and ground state.", "The gap in r²SCAN is typically 20 to 30% too narrow, by our tests."], "caution": "Some of these results are doubtful; see the notes after them.", "structure": {"cell": {"a": 4.598, "c": 7.686}, "sites": [["Ba", "1a", 0, 0, 0], ["Zn", "1b", 0, 0, 0.5], ["Be", "2d", "1/3", "2/3", 0.2758], ["B", "2d", "1/3", "2/3", 0.6715], ["O", "6g", 0.0263, 0.375, 0.6719], ["F", "2d", "1/3", "2/3", 0.0652]], "relaxed_in": "r²SCAN", "starting_structure": "a calculated one from the Open Quantum Materials Database"}, "values": {"bulk_modulus_GPa": 109, "shear_modulus_GPa": 65.8, "young_modulus_GPa": 164, "poisson_ratio": 0.25, "elastically_stable": true, "elastic_constants_GPa": {"C11": 322, "C12": 102, "C13": 49.8, "C33": 103, "C44": 42.8, "C14": -11.1, "C15": -12.7}, "density_g_per_cm3": 4.44, "hydrostatic_bulk_modulus_GPa": 90.0, "bulk_modulus_bounds_GPa": [90.0, 128], "shear_modulus_bounds_GPa": [56.2, 75.4], "universal_anisotropy_index": 2.1, "bulk_over_shear_modulus": 1.65, "young_moduli_along_x_y_z_GPa": [266, 266, 91.6], "linear_compressibilities_along_x_y_z_per_TPa": [1.38, 1.38, 8.35], "longitudinal_sound_speed_km_per_s": 6.66, "transverse_sound_speed_km_per_s": 3.85, "mean_sound_speed_km_per_s": 4.27, "debye_temperature_K": 590, "minimum_lattice_thermal_conductivity_W_per_m_K": 1.7}, "ground_state": {"method": "r²SCAN", "program": "dft", "energy_above_hull_meV_per_atom": 0, "magnetic_order": "none"}, "notes_on_the_results": {"notes": ["The crystal is so anisotropic that its polycrystal's bulk modulus, and what follows from that, is only a rough guide."]}, "run_times": {"this_property": ["r²SCAN relaxation in a fixed cell for the elastic constants, 5 runs (14 atoms, 196 k-points): from 9 s (2 steps) to 24 s (5 steps) on 16 vCPUs (AMD EPYC), summing to 83 s."]}}